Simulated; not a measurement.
{"what": "Modifying a surface, as before an etch: added HF, on bare anatase TiO₂(101)", "coverage": "3 HF molecules in the cell, which is 2.6 per nm², or 1/2 for each (1×1) cell of the unreconstructed face", "series": "The coverage changes, through 1, 2, 3, 4, 6 and 9 in the cell.", "method": "Plane-wave PAW DFT in our DFT code, with a smooth cutoff centred on 570 eV, a Γ-centred 2×2 mesh, a dipole correction, and Gaussian smearing of 0.02 eV, extrapolated to zero. Slabs and gases were relaxed in r²SCAN+rVV10. RPBE, rev-vdW-DF2 and HSE06 are single points on the r²SCAN+rVV10 structures and lattice, and of those only rev-vdW-DF2 has dispersion. The cell keeps the untreated lattice, so a modified layer can be strained. Energies have no zero-point, thermal or spin–orbit terms, and none is a barrier. Each slab's energy had a search for lower electronic states, spin-polarised ones included (a lighter one in HSE06). Each gas is the lowest of a few shapes, in each functional's own lowest spin, which needn't be the measured ground state.", "starting_surface": "Ti₄₈O₉₆, over 116.0 Å². The slab was cut from the bulk crystal, with 4 corrugated layers, of which the lowest is held. Its back is bare and relaxed.", "search": "Basin hopping with short anneals, on the learned potentials PET-MAD-XS and PET-MAD-S (1.6), which have no spin, tried 7,249 structures, with the added atoms on the surface, in its bonds and beneath it. The lowest structures with other added elements were also tried here, first on a learned potential. The surface's own atoms could move, but none was added or lost. A structure didn't count if a molecule had come off (but for a hydride that hydrogen bonds hold), if two like added atoms had bonded, if one lay among the held atoms, or if it stood over 6 Å above the starting top. DFT calculated 16 of them and relaxed 12, with PET-MAD-S choosing the optimiser's steps. The lowest in this cell needn't be the real surface's form, nor one that it can reach.", "known_errors": "This surface's values haven't been checked against measurements. On elemental metals, r²SCAN+rVV10 overbound 14 measured adatoms by a mean 12% of their bonds (0.41 eV), and RPBE erred by 5%. Against nine measured enthalpies of reactions among main-group gases, the bare electronic energies were off by a mean 2% (0.16 eV) in r²SCAN+rVV10, 8% in RPBE, 5% in rev-vdW-DF2 and 2% in HSE06. Against four of tungsten's fluorides, which also lack spin–orbit coupling, r²SCAN+rVV10 overbound by a mean 7% (0.9 eV). Removal energies haven't been checked against measurements, and aren't etch rates. They can jump by several eV between coverages, with how well the hole heals. Of about 1,600 whose remaining atoms another calculation also reached, a fifth were over 10% lower with the rest in its lowest known form. RPBE's removal energies can be far below the others'. In one test each on Si, TiN and HfO₂, relaxing the slabs in RPBE at its own volume raised them by 1, 5 and 19% (up to 0.65 eV), which closed under a fifth of that difference. A second search, twice as hard and from another seed, ended over 0.05 eV a cell above or below the first in 3 of 78 plain overlayers, and in 33 of 76 rebuilt layers. Those 33 differed by a median 3% of the mean reaction energy (0.04 eV), and four by over 10%. On the same structures and one k-point, VASP differed from our DFT code by a mean 0.7% in both 173 reaction energies (0.01 eV) and 100 removal energies (0.03 eV).", "lowest_structure_in_r²SCAN+rVV10": "The added atoms lie on the surface, and break none of its back bonds. Still whole: 0 of the 3 HF.", "reaction_energies_eV (negative is downhill)": [{"reaction": "HF(g) → HF(surface, split or whole)", "mean_from_the_starting_surface": {"r²SCAN+rVV10": -1.36, "RPBE": -0.74, "rev-vdW-DF2": -1.14, "HSE06": -1.14}, "methods_on_its_sign": "they agree", "mean_from_2_to_3_in_the_cell": {"r²SCAN+rVV10": -1.38, "RPBE": -0.76, "rev-vdW-DF2": -1.17, "HSE06": -1.15}}], "taking_off_an_atom": {"about": "The energy to take one atom of the surface into the gas, alone or with ligands from within 5 Å. PET-MAD-S ranked up to 12 unlike atoms that have enough within that reach, mostly with only their own and the nearest others, and DFT relaxed what the easiest of those left behind. That had no further search, so each value is an upper bound on its reaction's energy in this cell. A lone atom was taken from a modified site. Bonds and moves are net changes, since a like atom can drop into the hole. Only these products were tried.", "from_this_surface": [{"leaves_as": "H₂O(g)", "its_unpaired_electrons_in_r²SCAN+rVV10": 0, "energy_eV": {"r²SCAN+rVV10": 1.34, "RPBE": 0.49, "rev-vdW-DF2": 1.11, "HSE06": 1.14}, "methods_on_the_sign": "they agree", "bonds_cut": {"Ti–O": 2, "O–H": 1}, "net_bonds_gained_by_the_rest": {"Ti–F": 1}, "its_ligands": "It had 1 of its 2 ligands, and took 1 from other atoms.", "atoms_tried": 8, "largest_move_of_the_rest_Å": 2.48}]}, "the_modified_layer": {"about": "All in r²SCAN+rVV10, as means over each group. For the surface's own atoms, two numbers are the values before and after the modification. Bonds are judged by distance. A back bond joins two of the starting surface's atoms, other than H and terminal groups, and counts as broken once it's 25% longer or another atom has gone into it. ICOHP (more negative for a stronger covalent bond, and not a bond energy) and the bond order ICOBI come from our DFT code's own, still provisional projection, and compare only between bonds of the same elements. Bader's charges are left out where their basins are in doubt. Löwdin's depend on the projection, and show only trends.", "added_atoms": [{"atoms": "3 F, bonded to 1 Ti", "height_over_those_Å": 1.72, "Bader_charge_e": -0.64, "Löwdin_charge_e": -0.43, "F–Ti": {"length_Å": 1.791, "ICOHP_eV": -5.82, "ICOBI": 0.85}}, {"atoms": "3 H, bonded to 1 O", "height_over_those_Å": 0.92, "Bader_charge_e": 0.62, "Löwdin_charge_e": 0.44, "H–O": {"length_Å": 0.962, "ICOHP_eV": -9.32, "ICOBI": 0.78}}], "lowest_and_highest_added_atom_over_the_starting_top_Å": [0.97, 1.13], "mean_distance_to_the_nearest_like_added_atom_Å": {"H": 4.06, "F": 4.17}, "the_surface's_atoms": [{"atoms": "3 O, bonded to 1 H of the added atoms", "rise_Å": 0.07, "Bader_charge_e": [-1.04, -1.22], "change_of_Löwdin_charge_e": -0.13, "back_bonds_an_atom": {"before": 2.0, "kept": 2.0}, "kept_back_bonds": {"to": "Ti", "length_Å": [1.829, 1.994], "ICOHP_eV": [-5.92, -3.72], "ICOBI": [0.99, 0.515]}}, {"atoms": "3 Ti, bonded to 1 F of the added atoms", "rise_Å": 0.28, "Bader_charge_e": [2.3, 2.42], "change_of_Löwdin_charge_e": 0.09, "back_bonds_an_atom": {"before": 5.0, "kept": 5.0}, "kept_back_bonds": {"to": "O", "length_Å": [1.912, 1.976], "ICOHP_eV": [-4.78, -3.89], "ICOBI": [0.746, 0.566]}}], "broken_back_bonds_in_the_cell": 0}, "levels_eV": {"about": "The edges are the highest filled and lowest empty levels on the mesh, from the vacuum over the top face. The whole slab's are often states of its untreated back. They are a thin slab's, which may be surface states, and aren't the bulk's ionisation energy or electron affinity.", "edges": {"r²SCAN+rVV10": {"before": {"whole_slab": [-7.74, -5.0]}, "after": {"whole_slab": [-7.78, -5.03]}}, "HSE06": {"before": {"whole_slab": [-8.47, -4.59]}, "after": {"whole_slab": [-8.56, -4.67]}}}, "rise_of_the_vacuum_level_over_the_held_atoms'_potential": {"r²SCAN+rVV10": 0.07, "RPBE": 0.08, "rev-vdW-DF2": 0.04, "HSE06": 0.13}}, "other_structures": {"others_that_r²SCAN+rVV10_relaxed_to_within_0.01_to_0.2_eV_a_cell": 7, "some_with_other_sites_or_bonds (which needn't be the next lowest)": [{"r²SCAN+rVV10_energy_above_this_one_eV_a_cell": 0.14, "added_atoms": "3 H bonded to 1 O; 2 F bonded to 1 Ti; 1 F bonded to 2 Ti. Broken bonds of the surface's own: 1."}]}, "structure": {"about": "Relaxed in r²SCAN+rVV10, in Cartesian Å, and without its 102 deepest atoms.", "cell": [[11.325, 0.0, 0.0], [0.0, 10.247, 0.0], [0.0, 0.0, 32.0]], "added": ["F 7.55 5.57 15.94", "F 9.33 0.48 15.92", "F 5.77 0.48 15.92", "H 5.82 3.09 15.79", "H 9.26 3.09 15.79", "H 7.54 8.29 15.77"], "others": ["O 5.70 2.84 14.87", "O 9.40 2.84 14.87", "O 7.55 7.98 14.86", "O 1.89 2.70 14.80", "O 0.00 7.85 14.77", "O 3.77 7.85 14.77", "Ti 7.55 6.10 14.22", "Ti 9.44 0.96 14.20", "Ti 5.66 0.96 14.20", "O 1.89 5.70 14.19", "O 0.03 0.59 14.10", "O 3.74 0.59 14.10", "O 5.61 5.75 14.09", "O 9.48 5.75 14.09", "Ti 0.02 6.25 13.93", "Ti 3.75 6.25 13.93", "O 7.55 0.66 13.92", "Ti 1.89 1.10 13.92", "Ti 1.89 3.87 13.38", "O 0.01 4.28 13.37", "O 3.76 4.28 13.37", "O 5.65 9.43 13.36", "O 9.45 9.43 13.36", "O 7.55 4.36 13.36", "Ti 3.75 9.01 13.34", "Ti 0.02 9.01 13.34", "O 1.89 9.38 13.33", "Ti 5.63 3.96 13.23", "Ti 9.46 3.96 13.23", "Ti 7.55 9.08 13.20", "O 5.60 2.13 12.55", "O 9.49 2.13 12.55", "O 7.55 7.23 12.54", "O 1.89 2.05 12.42", "O 0.05 7.16 12.41", "O 3.72 7.16 12.41", "O 5.66 4.30 11.36", "O 9.44 4.30 11.36", "O 7.55 9.40 11.34", "O 1.89 4.27 11.34", "O 3.77 9.38 11.32", "O 11.32 9.38 11.32"]}, "run_times": ["r²SCAN+rVV10 relaxation of the starting surface in our DFT code, with other functionals' single points (144 atoms): 764 s on 16 vCPUs (AMD EPYC).", "r²SCAN+rVV10 relaxations of a gas in our DFT code, with other functionals' single points, 2 runs (2 to 3 atoms): 800 to 1,851 s each on 8 vCPUs (AMD EPYC).", "relaxations with the treatment undone, on the learned potential PET-MAD-S (1.6): 39 s on 16 vCPUs (AMD EPYC).", "HSE06 single points in our DFT code, from r²SCAN+rVV10's states (144 atoms): 64 s on one H100.", "basin hopping on the learned potentials PET-MAD-XS and PET-MAD-S (1.6), 2 runs (150 atoms): 3,638 to 3,910 s each on 16 vCPUs (AMD EPYC).", "r²SCAN+rVV10 relaxations of a coverage's candidates in our DFT code, with other functionals' single points (150 atoms): 3,878 s on 16 vCPUs (AMD EPYC).", "relaxations with a learned potential, and not DFT (150 atoms): 2 s on one shared H100.", "r²SCAN+rVV10 relaxations of the surfaces that products leave behind, in our DFT code, with other functionals' single points (147 atoms): 1,654 s on 16 vCPUs (AMD EPYC).", "HSE06 single points in our DFT code, from r²SCAN+rVV10's states (147 atoms): 90 s on one H200."]}